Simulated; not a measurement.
{"formula": "Mg3Pt12In", "space_group": "P4/mmm", "property": "relaxed structure and formation energy", "method": {"name": "r²SCAN", "program": "our DFT code", "known_error": "On alloys and other crystals with few anions or none in our tests, it missed measured formation enthalpies by 0.05 eV per atom and volumes by 1.5% on average. Its competing phases and elements may have used any of our builds. Put on one zero, their energies agreed within 0.13 meV per atom in nine of ten, but about one magnetic run in fifty ended in another state."}, "notes": ["A learned potential took the relaxation's first steps, and DFT finished it. No distortion of lower symmetry was looked for, except any that an order of spins or orbitals brings, so the crystal may be unstable against one.", "The values with spin–orbit coupling rest on a further run, with no atom moved. All the others leave it out. In our tests on six compounds, our DFT code and VASP differed by 0.01 eV per atom on average in the coupling's effect on the formation energy.", "The hull is built from a list of measured and predicted phases of these elements, in the same method. Most of those were relaxed by a learned potential and then loosely by DFT, which in a few left the potential's cell as it was.", "In our tests the cohesive energies of 22 transition metals missed by 0.4 eV per atom on average, and a compound carries its elements' errors in proportion.", "The states at the Fermi level are averaged over about 0.1 eV.", "A label such as Mg1 counts that element's sites, in the structure's order.", "The formation energy is relative to hcp Mg, fcc Pt and tetragonal In.", "Our list of phases has no other structure of this formula, so none was compared."], "values": {"formation_energy_eV_per_atom": -0.576, "energy_above_hull_meV_per_atom": 2, "cohesive_energy_eV_per_atom": 5.31, "band_gap_eV": 0.0, "states_at_fermi_level_per_eV_per_atom": 0.86, "unenhanced_sommerfeld_coefficient_mJ_per_K2_per_mol_of_atoms": 2.03, "density_g_per_cm3": 17.03, "volume_Å3_per_atom": 15.41, "magnetic_order": "none", "formation_energy_with_spin_orbit_eV_per_atom": -0.544, "band_gap_with_spin_orbit_eV": 0.0, "states_at_fermi_level_with_spin_orbit_per_eV_per_atom": 0.92, "dimensions_of_bonding": 3, "is_polar": false, "nearest_neighbours_Å": {"Mg–Pt": 2.77, "Pt–Pt": 2.77, "Pt–In": 2.79}, "neighbours": {"Mg1 and Mg2": "12 Pt at 2.77 to 2.79 Å [cuboctahedron]", "Pt1, Pt3 and Pt4": "8 Pt at 2.77 to 2.79 Å and 4 Mg at 2.78 to 2.79 Å [cuboctahedron]", "Pt2": "4 In at 2.79 Å and 8 Pt at 2.85 Å [cuboctahedron]", "Pt5": "2 Mg at 2.77 Å, 8 Pt (2 at 2.77, 4 at 2.79 and 2 at 2.85 Å) and 2 In at 2.85 Å [cuboctahedron]", "In": "12 Pt (4 at 2.79 and 8 at 2.85 Å) [cuboctahedron]"}, "shortest_distances_of_other_pairs_Å": {"Mg–Mg": 3.91, "In–In": 3.95, "Mg–In": 4.0}, "lowest_mixture_of_other_formulas": [{"formula": "MgPt3", "space_group": "Pm-3m", "share_of_atoms": 0.75, "formation_energy_eV_per_atom": -0.625, "structure_is_from": "the Materials Project"}, {"formula": "Pt3In", "space_group": "Pm-3m", "share_of_atoms": 0.25, "formation_energy_eV_per_atom": -0.433, "structure_is_from": "the Materials Project"}], "energy_above_that_mixture_meV_per_atom": 2}, "structure": {"cell": {"a": 3.948, "c": 15.825}, "sites": [["Mg", "1a", 0, 0, 0], ["Mg", "2g", 0, 0, 0.2472], ["Pt", "1c", 0.5, 0.5, 0], ["Pt", "1d", 0.5, 0.5, 0.5], ["Pt", "2h", 0.5, 0.5, 0.2468], ["Pt", "4i", 0, 0.5, 0.1235], ["Pt", "4i", 0, 0.5, 0.3699], ["In", "1b", 0, 0, 0.5]], "relaxed_in": "r²SCAN", "before_relaxation": {"source": "a calculated one from the Alexandria database", "space_group": "P4/mmm", "cell": {"a": 3.985, "c": 15.921}, "sites": [["Mg", "1a", 0, 0, 0], ["Mg", "2g", 0, 0, 0.2472], ["Pt", "1c", 0.5, 0.5, 0], ["Pt", "1d", 0.5, 0.5, 0.5], ["Pt", "2h", 0.5, 0.5, 0.2468], ["Pt", "4i", 0, 0.5, 0.1235], ["Pt", "4i", 0, 0.5, 0.3699], ["In", "1b", 0, 0, 0.5]]}}, "notes_on_the_results": {"notes": ["The relaxed crystal is itself among the listed phases, one from Alexandria.", "No lower state came from starting with parallel or opposed spins."]}, "run_times": {"relaxation_and_ground_state": ["The learned potential PET-MAD, first guess at the structure, which DFT may not use (16 atoms): 18 s on 4 vCPUs (AMD EPYC).", "Our DFT code, r²SCAN single point, 2 runs (16 atoms): 18 s (32 k-points, spin-polarised) and 20 s (243 k-points, light settings) on 4 vCPUs (Intel Xeon).", "Our DFT code, r²SCAN single point, 13 runs (16 atoms): from 6 s to 39 s (both of those: 243 k-points, spin-polarised, light settings) on 16 vCPUs, summing to 3.0 min.", "Our DFT code, r²SCAN relaxation (16 atoms, 196 k-points, 5 steps): 9 s on 16 vCPUs (AMD EPYC).", "Our DFT code, r²SCAN single point with band energies (16 atoms, 196 k-points, bands at 111 k-points): 15 s on 16 vCPUs (Intel Xeon).", "Our DFT code, r²SCAN single point with density of states (16 atoms, 98 k-points, 784-point k-mesh for the density of states): 12 s on 16 vCPUs (AMD EPYC).", "Our DFT code, r²SCAN+SOC single point with density of states (16 atoms, 98 k-points, 784-point k-mesh for the density of states): 33 s on 16 vCPUs (AMD EPYC).", "Together these used 70 vCPU-minutes."]}}